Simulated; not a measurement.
{"formula": "K7Ta(SO4)6", "space_group": "R-3", "property": "large polarons", "method": {"name": "r²SCAN, by Fröhlich's model and Feynman's solution of it, from the band masses, the Born charges and the vibrations at Γ", "program": "dft", "known_error": "In our tests on six simple semiconductors and halides, the electrons' coupling lay within 20% of the value that follows from measurements in five (listed by Devreese, arXiv:cond-mat/0004497) and was half of it in CuCl (whose measured phonon we took from memory), and holes, edges of d or f bands and compounds of Pb, Bi or Po weren't tested."}, "notes": ["Spin–orbit coupling is left out. Where an edge is made of the levels of Ta, other than s levels, it can change that carrier's mass severalfold, and the other values change with the mass.", "Masses are in electron masses, at the polar phonons' energy from each band edge, and α is the Fröhlich coupling. The model leaves out short-range forces, which can trap a carrier whatever its α.", "Here k is in the reciprocal vectors of the cell that is given.", "The remaining notes are on the crystal's structure and ground state.", "In a wide-gap oxide of Ti, V, Nb, Ta, Mo or W, the gap in r²SCAN is typically 0 to 15% below the measured edge of absorption, by our tests.", "With spin–orbit coupling a gap in r²SCAN is usually too narrow, so it needn't be nearer the real one than the gap without."], "caution": "Some of these results are doubtful; see the notes after them.", "structure": {"cell": {"a": 15.257, "c": 9.233}, "sites": [["K", "3a", 0, 0, 0], ["K", "18f", 0.0639, 0.2834, 0.1149], ["Ta", "3b", 0, 0, 0.5], ["S", "18f", 0.0335, 0.1914, 0.7243], ["O", "18f", -0.0109, 0.1528, 0.8671], ["O", "18f", -0.0044, 0.7385, 0.3352], ["O", "18f", 0.0153, 0.9028, 0.3779], ["O", "18f", 0.1028, 0.5784, 0.389]], "relaxed_in": "r²SCAN", "starting_structure": "a measured one from the Crystallography Open Database"}, "values": {"electron_frohlich_coupling": null, "electron_polaron_binding_meV": null, "electron_polaron_mass_m_e": null, "hole_frohlich_coupling": null, "hole_polaron_binding_meV": null, "hole_polaron_mass_m_e": null, "mean_longitudinal_polar_phonon_meV": null}, "ground_state": {"method": "r²SCAN", "program": "dft", "energy_above_hull_meV_per_atom": 0, "magnetic_order": "none"}, "notes_on_the_results": {"notes": ["A polar vibration is so soft that the coupling depends on small errors in the forces. The lowest polar one lies at 18 cm⁻¹, and its kinetic energy is 65% O and 31% K. Adding (2.5 meV)² to the square of each vibration's energy changes the coupling by more than our limit of 8%.", "ε∞ is 2.33 and ε₀ is 7.02, and 1/ε∞ − 1/ε₀, as a mean over directions, is 0.285. The longitudinal polar modes that screen most lie between 11 and 155 meV. One mean stands for them only roughly. Of all this, only ε∞ counts as a value.", "Electrons, at the zone-boundary point k = (0, 1, 0.5): the conductivity mass is 36, and α uses ⟨√m⟩² = 37, over 2 bands. Summed over the polar modes, α is 35.98, and with a mean phonon of 41 meV the length √(ħ/2mω) is 1.6 Å. The polaron is bound by 5740 meV, and its mass is 1200000. The bands' mixing, which is left out, would make the polaron heavier. The polaron's binding and mass are unsure, since so strongly coupled a carrier may well trap itself and hop, which a large polaron's model doesn't describe. None of these numbers for the electrons counts as a value, since they rest on that soft vibration.", "Holes, at the zone-boundary point k = (0.5, 0.5, 0): their bands are flat in some direction, so they have no mass, and the model doesn't apply.", "The lowest vibration at Γ, at 18 cm⁻¹, is too near zero to tell whether the crystal would distort."]}, "run_times": {"this_property": ["r²SCAN DFPT Γ-point phonons, permittivity and Born charges with their ground state (38 atoms, 3×3×3 k-mesh, further k-points of its own for the field's response): 75 s on 16 vCPUs (AMD EPYC).", "r²SCAN single point with band energies, 2 runs (38 atoms, 3×3×3 k-mesh): 40 s (bands at 77 k-points) and 50 s (bands at 189 k-points) on 16 vCPUs (Intel Xeon).", "Together these used 44 vCPU-minutes."]}}